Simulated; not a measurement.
{"formula": "BiCuOS", "space_group": "P4/nmm", "property": "infrared spectrum", "method": {"name": "r²SCAN, from the harmonic vibrations at Γ and the Born charges", "program": "dft", "known_error": "In our tests of r²SCAN on 200 measured infrared and Raman lines of 41 crystals, half of the frequencies were within 1.6% and nine in ten within 7%, soft ones worst, but no intensity was compared with a measurement."}, "notes": ["By symmetry, the optical modes are 2A1g + 2B1g + 4Eg, seen in Raman spectra alone; and 3A2u + 3Eu, seen in infrared spectra alone.", "Only a few kinds of bond are examined in naming a mode's motion, so it may also stretch others.", "The lines are at their harmonic, transverse frequencies. Stability away from Γ wasn't calculated. Intensities are areas, averaged over directions and for a mole of the formula as it's written. A relative one has the largest as 100, and is null where symmetry forbids the line. Brackets give the direction of the field that is absorbed. Only the main shares of the kinetic energy are given.", "The remaining notes are on the crystal's structure and ground state.", "The ground state's two gaps alone don't show whether spin–orbit coupling has inverted the bands.", "r²SCAN puts Cu's and Ag's filled d levels too high, so such a compound's gap is typically 0.6 to 1.1 eV too narrow, and can close.", "With spin–orbit coupling a gap in r²SCAN is usually too narrow, unless the bands are inverted, so it needn't be nearer the real one than the gap without."], "caution": "Some of these results are doubtful; see the notes after them.", "structure": {"origin_choice": 2, "cell": {"a": 3.858, "c": 8.624}, "sites": [["Bi", "2c", 0.25, 0.25, 0.3525], ["Cu", "2a", 0.75, 0.25, 0], ["O", "2b", 0.75, 0.25, 0.5], ["S", "2c", 0.25, 0.25, 0.8353]], "relaxed_in": "r²SCAN", "starting_structure": "a calculated one, made by putting other elements into a structure from the Materials Project or the Crystallography Open Database and relaxing it with the learned potential PET-OMat"}, "values": {"infrared_active_lines": 6, "strongest_line_cm-1": 100, "its_intensity_km_per_mol": 1284, "total_intensity_km_per_mol": 4106, "highest_polar_longitudinal_frequency_cm-1": 517, "lines": [{"frequency_cm-1": 42, "symmetry": "Eu (⊥ c)", "relative_intensity": 23, "raman_active": false, "kinetic_energy": "Cu 49%, Bi 31%, S 19%"}, {"frequency_cm-1": 66, "symmetry": "Eg", "relative_intensity": null, "raman_active": true, "kinetic_energy": "Bi 100%"}, {"frequency_cm-1": 85, "symmetry": "Eg", "relative_intensity": null, "raman_active": true, "kinetic_energy": "Cu 85%, S 15%"}, {"frequency_cm-1": 88, "symmetry": "A2u (∥ c)", "relative_intensity": 8, "raman_active": false, "kinetic_energy": "Cu 47%, Bi 31%, S 22%"}, {"frequency_cm-1": 89, "symmetry": "B1g", "relative_intensity": null, "raman_active": true, "kinetic_energy": "Cu 100%"}, {"frequency_cm-1": 100, "symmetry": "Eu (⊥ c)", "relative_intensity": 100, "raman_active": false, "kinetic_energy": "S 62%, Cu 31%", "motion": "stretches Cu–S"}, {"frequency_cm-1": 150, "symmetry": "A2u (∥ c)", "relative_intensity": 32, "raman_active": false, "kinetic_energy": "S 62%, Cu 32%", "motion": "stretches Cu–S"}, {"frequency_cm-1": 161, "symmetry": "A1g", "relative_intensity": null, "raman_active": true, "kinetic_energy": "Bi 99%"}, {"frequency_cm-1": 215, "symmetry": "Eg", "relative_intensity": null, "raman_active": true, "kinetic_energy": "S 84%, Cu 15%", "motion": "stretches Cu–S"}, {"frequency_cm-1": 276, "symmetry": "Eu (⊥ c)", "relative_intensity": 92, "raman_active": false, "kinetic_energy": "O 88%", "motion": "stretches Bi–O"}, {"frequency_cm-1": 277, "symmetry": "A1g", "relative_intensity": null, "raman_active": true, "kinetic_energy": "S 99%", "motion": "stretches Cu–S"}, {"frequency_cm-1": 367, "symmetry": "B1g", "relative_intensity": null, "raman_active": true, "kinetic_energy": "O 100%", "motion": "stretches Bi–O"}, {"frequency_cm-1": 437, "symmetry": "A2u (∥ c)", "relative_intensity": 63, "raman_active": false, "kinetic_energy": "O 89%", "motion": "stretches Bi–O"}, {"frequency_cm-1": 444, "symmetry": "Eg", "relative_intensity": null, "raman_active": true, "kinetic_energy": "O 100%", "motion": "stretches Bi–O"}]}, "ground_state": {"method": "r²SCAN", "program": "dft", "energy_above_hull_meV_per_atom": 0, "magnetic_order": "none"}, "notes_on_the_results": {"notes": ["The second strongest line, at 276 cm⁻¹, is 92% as strong as the strongest, so a small error could make them change places.", "The Born charges, as means over directions and each element's atoms, are 5.89 for Bi, 0.97 for Cu, −3.88 for O and −2.98 for S.", "Spin–orbit coupling more than halves the gap in r²SCAN, so these values, which leave it out, may be far off."]}, "run_times": {"this_property": ["r²SCAN DFPT Γ-point phonons, permittivity and Born charges with their ground state (8 atoms, 192 k-points, further k-points of its own for the field's response): 27 s on 16 vCPUs (AMD EPYC).", "r²SCAN DFPT Γ-point phonons with their ground state (8 atoms, 648 k-points): 49 s on 16 vCPUs (AMD EPYC).", "Together these used 20 vCPU-minutes."]}}